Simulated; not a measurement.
{"formula": "ZrRh2Au", "space_group": "P4/mmm", "property": "plasma frequency and Fermi velocity", "method": {"name": "r²SCAN", "program": "The DFT code and BoltzTraP2 26.3.1", "known_error": "In our tests on 28 metals, its plasma frequencies missed the measured ones by 13% in the median and were mostly too high, most of all in the magnets Fe and FeSn, at 1.7 and 2.6 times the measured."}, "notes": ["BoltzTraP2 interpolated the bands from 702 irreducible k-points. The sums over the Fermi surface are at 300 K, without spin–orbit coupling. The plasma frequency is Drude's, unscreened. All electrons are taken to have one mean free path λ, which isn't calculated. Correlations that make electrons heavier are left out.", "These are the figures of the magnetic order that is given, and can change much with that order."], "caution": "The crystal's structure or ground state is in some doubt; see the notes after the results.", "structure": {"cell": {"a": 4.094, "c": 3.814}, "sites": [["Zr", "1a", 0, 0, 0], ["Rh", "2e", 0, 0.5, 0.5], ["Au", "1c", 0.5, 0.5, 0]], "relaxed_in": "r²SCAN", "starting_structure": "a calculated one from the Alexandria database"}, "values": {"plasma_frequency_eV": 4.26, "rms_fermi_velocity_1e5_m_per_s": 3.97, "resistivity_times_mean_free_path_1e-16_ohm_m2": 12.2, "lowest_plasma_frequency_eV": 3.99, "highest_plasma_frequency_eV": 4.39, "resistivity_times_mean_free_path_along_best_axis_1e-16_ohm_m2": 11.1, "resistivity_times_mean_free_path_along_worst_axis_1e-16_ohm_m2": 15.5, "spin_polarisation_of_current_percent": -19}, "ground_state": {"method": "r²SCAN", "program": "dft", "energy_above_hull_meV_per_atom": 0, "magnetic_order": "ferromagnetic", "kind_of_order_is_decided_in_this_method": false}, "notes_on_the_results": {"notes": ["The plasma frequency is 4.39 eV in the ab plane and 3.99 along c, with a root mean square of 4.26.", "The resistivity times λ is 11.1 × 10⁻¹⁶ Ω m² in the ab plane and 15.5 along c, with a harmonic mean of 12.2.", "The mean plasma frequency is 2.71 eV for the majority spin and 3.29 eV for the minority spin, which add in squares. In these sums the two spins have 0.23 and 0.48 states per eV and atom, with root-mean-square velocities of 4.42 and 3.73 × 10⁵ m/s. With one relaxation time, the current's spin polarisation is 19%, in favour of the minority spin.", "The remaining notes are on the crystal's structure and ground state.", "The magnetic order is undecided, since the lowest states are too close to rank with confidence. DFT often gives a metal weak moments that the real one lacks, so this one's may not be real."]}, "run_times": {"this_property": ["r²SCAN single point with band energies (4 atoms, 3,072 k-points, bands at 120 k-points, spin-polarised): 28 s on 4 vCPUs (AMD EPYC).", "r²SCAN single point with band energies, 4 runs (4 atoms, 3,072 k-points, spin-polarised): from 11 s (bands at 294 k-points) to 22 s (bands at 702 k-points) on 16 vCPUs (AMD EPYC), summing to 65 s.", "BoltzTraP2, band interpolation and Boltzmann transport, 3 runs (4 atoms, 10 bands): from 12 s (120 irreducible k-points) to 18 s (702 irreducible k-points) on 4 vCPUs (Intel Xeon), summing to 44 s.", "Together these used 22 vCPU-minutes."]}}